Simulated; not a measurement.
{"formula": "ScFeRh2Sb2", "space_group": "Pmn2_1", "property": "magnetic ground state among collinear orders", "method": {"name": "r²SCAN", "program": "dft", "known_error": "On metals of V to Ni other than oxides and halides in our tests, it told rightly whether a magnet has a net moment or is an antiferromagnet in 82 of 96, made strong magnets' net moments 14% too large on average, and gave moments to 13 of 22 that have no magnetic order. Its competing phases and elements may have used any of our builds. Put on one zero, their energies agreed within 0.13 meV per atom in nine of ten, but about one magnetic run in fifty ended in another state."}, "notes": ["The moments are spins alone, and a site's is that within a sphere whose radius is about 0.4 of its atom's shortest bond.", "A label such as Rh1 counts that element's sites, in the structure's order.", "The values with spin–orbit coupling rest on a further run, with no atom moved and the spins started along c. All the others leave it out.", "The polarisation is averaged over about 0.1 eV.", "Moments that are too large can reverse the polarisation's sign, as they do in iron.", "r²SCAN puts the magnetic metals Cr, Fe and Co too low in energy beside many of their compounds, so one that has been made can seem unstable, most of all where that element is among its competing phases.", "In our tests r²SCAN made most magnetic metals' net moments too large, a few by over half. A weak moment can be several times too large, and even a large one may not be real."], "caution": "Some of these results are doubtful; see the notes after them.", "values": {"magnetic_order": "ferromagnetic", "kind_of_order_is_decided_in_this_method": true, "net_moment_μB_per_formula_unit": 3.04, "magnetisation_T": 0.3, "site_moments_μB": {"Sc": -0.09, "Fe": 3.25, "Rh1": 0.18, "Sb1": -0.04, "Sb2": -0.03}, "spin_polarisation_at_fermi_level_percent": 76, "with_spin_orbit": {"sizes_of_spin_moments_μB": {"Fe": 3.24, "Rh": {"from": 0.01, "to": 0.18}}, "net_spin_moment_μB_per_formula_unit": 3.05}, "without_it_on_the_same_k_points": {"sizes_of_spin_moments_μB": {"Fe": 3.24, "Rh": {"from": 0.01, "to": 0.18}}, "net_spin_moment_μB_per_formula_unit": 3.04}, "list_of_orders": [{"order": "parallel spins", "energy_meV_per_magnetic_atom": 0}, {"order": "spins opposed in none of the Fe–Fe pairs at 4.32 Å, none at 4.39 Å and all at 7.53 Å", "energy_meV_per_magnetic_atom": 7.5}, {"order": "spins opposed in 1/4 of the Fe–Fe pairs at 4.32 Å, none at 4.39 Å and 3/4 at 7.53 Å", "energy_meV_per_magnetic_atom": 38}, {"order": "spins opposed in half of the Fe–Fe pairs at 4.32 Å, none at 4.39 Å and half at 7.53 Å", "energy_meV_per_magnetic_atom": 83}, {"order": "spins opposed in all of the Fe–Fe pairs at 4.32 Å, none at 4.39 Å and all at 7.53 Å", "energy_meV_per_magnetic_atom": 116}]}, "structure": {"cell": {"a": 4.394, "b": 8.581, "c": 6.176}, "sites": [["Sc", "2a", 0, 0.1244, 0], ["Fe", "2a", 0, 0.621, 0.0096], ["Rh", "2a", 0, 0.387, 0.2695], ["Rh", "2a", 0, 0.8598, 0.2467], ["Sb", "2a", 0, 0.1263, 0.4985], ["Sb", "2a", 0, 0.6262, 0.5295]], "relaxed_in": "r²SCAN", "starting_structure": "a calculated one from the Open Quantum Materials Database"}, "ground_state": {"method": "r²SCAN", "program": "dft", "energy_above_hull_meV_per_atom": 48}, "notes_on_the_results": {"notes": ["By their coarse meshes of k-points, the list's energies can be several meV off.", "This is the lowest state found from nine collinear starts. The list's distances and energies, per Fe, are from rougher runs with fewer k-points, on the structure relaxed from parallel spins. With the full k-points, and relaxed only where that promised a gain, the best other state lies 6.6 meV per Fe higher. The list leaves out further states, from +134 up.", "It isn't a half-metal: the minority spin has a gap of 0.51 eV, but the Fermi level lies 0.11 eV below it."]}}